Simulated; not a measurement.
{"formula": "PdAuAl", "space_group": "Cmcm", "property": "Mössbauer parameters", "of": {"nucleus": "197Au"}, "method": {"name": "r²SCAN", "program": "dft", "known_error": "Those of linear gold(I) were 11 to 38% too small, and those of square-planar gold(III) up to 1.9 mm/s off, most of all where the measured one is near zero."}, "notes": ["Spin–orbit coupling is left out, which can move the gradients at and beside Au. In our tests it moved some heavy elements' by next to nothing, and Bi's in Bi₂Se₃ by over half."], "values": {"sites": {"Au": {"isomer_shift_mm_per_s": null, "quadrupole_splitting_mm_per_s": -0.54, "Vzz_1e21_V_per_m2": -5.08, "asymmetry": 0.22, "Vzz_axis": "along b (towards a neighbouring Pd)"}}}, "structure": {"cell": {"a": 4.338, "b": 9.723, "c": 4.356}, "sites": [["Pd", "4c", 0, 0.105, 0.25], ["Au", "4c", 0, 0.4038, 0.25], ["Al", "4c", 0, 0.7511, 0.25]], "relaxed_in": "r²SCAN", "starting_structure": "a calculated one from the Alexandria database"}, "ground_state": {"method": "r²SCAN", "program": "dft", "energy_above_hull_meV_per_atom": 39, "magnetic_order": "none"}, "notes_on_the_results": {"notes": ["The parameters are for atoms at rest. Velocities are for the γ ray of 77.3 keV. The splitting has the sign of eQVzz, for the ground level's tabulated quadrupole moment Q of +547 mb (Stone, IAEA, INDC(NDS)-0833, 2021).", "At Au the isomer shift comes out as +1.74 mm/s.", "At Au, a coarser mesh of k-points changes the quadrupole splitting by 0.03 mm/s.", "By Löwdin's projections in the DFT code, Au's d orbitals hold 9.63 electrons, and dxy + dx²−y² − (dxz + dyz)/2 − dz² is +0.01, with z along the axis of Vzz. These counts move charge from anions to cations, so they compare only between sites with like neighbours, and to about 0.03 electron. A positive imbalance makes Vzz more positive, but uneven p orbitals, which aren't counted, often outweigh it.", "The isomer shift is against a source in Pt, from the density at the nucleus by a straight line that is fitted to the measured shifts of 12 sites. It misses those by nearly a fifth of their range, so the shift isn't given as a value.", "The remaining notes are on the crystal's structure and ground state.", "The crystal lies 39 meV per atom above another structure of this formula, one built by analogy with a form of PdAuGa, in space group P-62m."]}, "run_times": {"this_property": ["r²SCAN single point with electric field gradients (6 atoms, 4,500 k-points): 90 s on 4 vCPUs (Intel Xeon).", "r²SCAN single point with electric field gradients on a coarser k-mesh as a check (6 atoms, 2,160 k-points): 23 s on 4 vCPUs (Intel Xeon).", "r²SCAN single point (6 atoms, 900 k-points): 32 s on 4 vCPUs (Intel Xeon).", "Together these used 9.7 vCPU-minutes."]}}